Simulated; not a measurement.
{"formula": "Zr2Pd2AlSb", "space_group": "I-42d", "property": "Seebeck coefficient against doping and temperature", "of": {"carriers": "electrons"}, "method": {"name": "Boltzmann equation at a constant relaxation time, on r²SCAN's bands with spin–orbit coupling", "program": "The DFT code and BoltzTraP2 26.3.1", "known_error": "In our tests on 18 doped crystals with gaps under 1 eV in r²SCAN, it missed 76 measured coefficients by 24 μV/K in the median, and nine in ten by under 100."}, "notes": ["BoltzTraP2 interpolated the bands from 187 k-points that symmetry leaves distinct, and misses further points near the edges by about 1 meV.", "In an intermetallic compound of a transition metal, HSE06 can make the gap far too wide.", "Each mass is that of one parabolic band with as many electrons and the same conductivity or Seebeck coefficient. Those are of the electrons alone, and count the undoped crystal's own among them.", "The values without an axis are for grains of all orientations side by side.", "While one sign of carrier conducts, the coefficient depends on how the relaxation time changes with energy, and not on its length. The second set of values has scattering in proportion to the density of states, which in doped crystals missed measurements by more, nearly always falling short, and sometimes had the wrong sign.", "The highest power factor is sought among the dopings of 10¹⁷ to 10²¹ per cm³ that give the coefficient the carriers' own sign, and leave the Fermi level within 0.5 eV of the gap.", "Doping only moves the Fermi level in the static crystal's bands, which is crude at 10²¹ per cm³. Phonon drag and polarons are left out, and whether the crystal can be so doped or so heated isn't calculated.", "The remaining notes are on the crystal's structure and ground state.", "In an intermetallic compound, boride, carbide or silicide of a transition metal, the gap in r²SCAN can be too wide as well as too narrow."], "caution": "Some of these results are doubtful; see the notes after them.", "structure": {"cell": {"a": 6.278, "c": 12.566}, "sites": [["Zr", "8c", 0, 0, 0.2456], ["Pd", "8d", 0.2413, 0.25, 0.125], ["Al", "4a", 0, 0, 0], ["Sb", "4b", 0, 0, 0.5]], "relaxed_in": "r²SCAN", "starting_structure": "a calculated one from the Open Quantum Materials Database"}, "values": {"net_doping_per_cm3": [1e+18, 1e+19, 1e+20, 1e+21], "seebeck_coefficient_microvolt_per_K": {"300 K": [-548, -354, -179, -47], "600 K": [-547, -450, -258, -93], "900 K": [-261, -363, -305, -131]}, "seebeck_coefficient_with_scattering_by_density_of_states_microvolt_per_K": {"300 K": [-433, -244, -111, -25], "600 K": [-540, -374, -194, -58], "900 K": [-391, -384, -247, -87]}, "seebeck_coefficient_by_axis_microvolt_per_K": {"a": {"300 K": [-535, -342, -172, -52], "600 K": [-523, -448, -258, -99], "900 K": [-217, -342, -308, -136]}, "c": {"300 K": [-581, -384, -192, -36], "600 K": [-599, -454, -258, -80], "900 K": [-375, -412, -298, -117]}}, "conductivity_over_relaxation_time_1e18_per_ohm_m_s": {"300 K": [0.041, 0.4, 3.9, 34], "600 K": [0.048, 0.38, 3.7, 33], "900 K": [0.4, 0.57, 3.5, 31]}, "conductivity_over_relaxation_time_by_axis_1e18_per_ohm_m_s": {"a": {"300 K": [0.044, 0.43, 4.0, 35], "600 K": [0.049, 0.38, 3.7, 34], "900 K": [0.43, 0.6, 3.6, 33]}, "c": {"300 K": [0.034, 0.34, 3.8, 33], "600 K": [0.044, 0.36, 3.6, 30], "900 K": [0.33, 0.51, 3.3, 28]}}, "undoped_seebeck_coefficient_microvolt_per_K": {"600 K": -304, "900 K": -242}, "undoped_seebeck_coefficient_with_scattering_by_density_of_states_microvolt_per_K": {"600 K": -549, "900 K": -389}, "undoped_seebeck_coefficient_by_axis_microvolt_per_K": {"a": {"600 K": -228, "900 K": -195}, "c": {"600 K": -508, "900 K": -366}}, "undoped_conductivity_over_relaxation_time_1e18_per_ohm_m_s": {"600 K": 0.025, "900 K": 0.39}, "undoped_conductivity_over_relaxation_time_by_axis_1e18_per_ohm_m_s": {"a": {"600 K": 0.027, "900 K": 0.42}, "c": {"600 K": 0.02, "900 K": 0.32}}, "undoped_carriers_of_each_sign_per_cm3": {"600 K": 4.9e+17, "900 K": 8.4e+18}, "fermi_level_above_the_conduction_band_bottom_eV": {"300 K": [-0.09, -0.02, 0.05, 0.22], "600 K": [-0.23, -0.12, 0.0, 0.2], "900 K": [-0.26, -0.22, -0.06, 0.18]}, "conductivity_mass_in_electron_masses": {"300 K": [0.7, 0.7, 0.72, 0.83], "600 K": [0.75, 0.75, 0.76, 0.86], "900 K": [0.81, 0.81, 0.82, 0.9]}, "seebeck_mass_in_electron_masses": {"300 K": [1.5, 1.6, 1.7, 1.6], "600 K": [1.7, 1.7, 1.7, 1.7], "900 K": [1.7, 1.7, 1.7, 1.7]}, "highest_power_factor_over_relaxation_time_1e10_W_per_m_K2_s": {"300 K": 13, "600 K": 33, "900 K": 54}, "doping_at_that_power_factor_per_cm3": {"300 K": 2e+20, "600 K": 4e+20, "900 K": 7e+20}, "seebeck_coefficient_at_that_power_factor_microvolt_per_K": {"300 K": -134, "600 K": -152, "900 K": -151}, "gap_of_these_bands_eV": 0.66}, "ground_state": {"method": "r²SCAN", "program": "dft", "energy_above_hull_meV_per_atom": 18, "magnetic_order": "none"}, "notes_on_the_results": {"notes": ["The undoped crystal's own electrons and holes change the coefficient by 10 μV/K or more up to 10¹⁸ per cm³ at 600 K and up to 10¹⁹ at 900 K, and the second set's often at heavier doping and lower temperature too. Those values hang on the gap, and on giving electrons and holes the same relaxation time. HSE06 gives these bands a gap of 0.79 eV.", "The bands have a gap of 0.66 eV, against a gap of 0.69 eV without spin–orbit coupling.", "Within 0.3 eV of their bottom, the conduction bands have minima at Γ (one valley) and at the zone-boundary point k = (0, 0, 1) (one valley, shared by 2 bands, 0.04 eV higher). Here k is in the reciprocal axes of the conventional cell. Valleys with a barrier of under 15 meV between them count as one.", "The undoped values hang on the gap, and the coefficient above all on the assumption that electrons and holes have the same relaxation time. At 300 K the gap is too wide for the sums to give them."]}, "run_times": {"this_property": ["r²SCAN+SOC single point with band energies, 4 runs (12 atoms, 75 k-points): from 9 s (bands at 7 k-points) to 81 s (bands at 97 k-points) on 16 vCPUs, summing to 2.8 min.", "BoltzTraP2, band interpolation and Boltzmann transport (12 atoms, 26 bands, 187 irreducible k-points): 13 s on 4 vCPUs (AMD EPYC).", "BoltzTraP2, band interpolation and search for valleys (12 atoms, 26 bands, 187 irreducible k-points): 14 s on 4 vCPUs (AMD EPYC).", "Together these used 46 vCPU-minutes."]}}